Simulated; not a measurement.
{"formula": "CaMg2Br6", "space_group": "C2/m", "property": "spin–orbit splittings at the band edges", "method": {"name": "r²SCAN with spin–orbit coupling", "program": "dft", "known_error": "In our tests on 11 semiconductors with no atom heavier than tellurium, r²SCAN's split-off energies were typically 5% under the measured ones (in Carrier and Wei, arXiv:cond-mat/0403409), while its gaps are usually too narrow, and its spin splittings have had only one test against measurement (Sakano et al., arXiv:1205.3005)."}, "notes": ["The bands, and so the gap, were made self-consistent with spin–orbit coupling, with no atom moved.", "The crystal has an inversion, which with time reversal keeps every level twofold, so no band's spins are split.", "The remaining notes are on the crystal's structure and ground state.", "The gap of a halide in r²SCAN+rVV10 is typically 25 to 35% too narrow, by our tests."], "values": {"r²SCAN_gap_without_the_coupling_eV": 4.93, "r²SCAN_gap_with_the_coupling_eV": 4.81, "valence_top_at": "Γ", "conduction_bottom_at": "Γ", "valence_spin_splitting_meV": 0, "valence_spin_splitting_coefficient_α_eV_Å": 0, "conduction_spin_splitting_meV": 0, "conduction_spin_splitting_coefficient_α_eV_Å": 0}, "structure": {"cell": {"a": 16.868, "b": 3.946, "c": 7.871, "beta": 101.52}, "sites": [["Ca", "2a", 0, 0, 0], ["Mg", "4i", 0.3303, 0, 0.6606], ["Br", "4i", 0.1735, 0, 0.1069], ["Br", "4i", 0.1694, 0, 0.5738], ["Br", "4i", 0.4924, 0, 0.7359]], "relaxed_in": "r²SCAN+rVV10", "starting_structure": "a calculated one from the Alexandria database"}, "ground_state": {"method": "r²SCAN+rVV10", "program": "dft", "energy_above_hull_meV_per_atom": 15, "magnetic_order": "none"}, "notes_on_the_results": {"notes": ["Without the coupling, the valence edge at Γ has three levels within 257 meV. With it, the second pair of levels there lies 178 meV lower than the first, and the third 618 meV lower. The closest fit to one threefold level has a split-off energy of 498 meV. That doesn't count as a value, since without the coupling another level lies 495 meV lower, and the coupling here may be strong enough to mingle the two.", "Without the coupling, the conduction edge isn't a threefold level that lies clear of the other bands, so it gets no split-off energy."]}, "run_times": {"this_property": ["r²SCAN single point, 2 runs (9 atoms): 6 s (36 k-points) and 21 s (160 k-points) on 4 vCPUs (Intel Xeon).", "r²SCAN single point with band energies, 2 runs (9 atoms, 36 k-points): 10 s (bands at 5 k-points) and 13 s (bands at 88 k-points) on 4 vCPUs (Intel Xeon).", "r²SCAN+SOC single point with band energies (9 atoms, 36 k-points, with a search for the band edges over many further k-points): 11 s on 16 vCPUs (Intel Xeon).", "Together these used 6.3 vCPU-minutes."]}}